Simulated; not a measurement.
{"formula": "La2MnScS6", "space_group": "P2_1/c", "property": "orbital make-up of the electronic states", "method": {"name": "r²SCAN, with Löwdin's projections of the states", "program": "our DFT code", "known_error": "In our tests on 61 crystals, our DFT code and VASP agreed within 0.05 eV on a centre and 1 point on a share nine times in ten, but another choice of orbitals often changes a share by 10 to 60% of itself, and typically moves a centre by 0.1 eV, or by 0.3 for an early metal's d and 0.7 for a metal's p."}, "notes": ["Our DFT code projects the states on free atoms' orbitals, made orthogonal by Löwdin's method, and our own script averages over energy, so counts and shares are approximate.", "A shell's centre is the mean energy of the middle 80% of its filled states, over all its element's atoms, and its marks are the means around their 10% and 90% points. Its count includes its share of the bonds, so a formally empty shell has one too.", "The shares of the highest filled and the lowest empty state are means over any states that are degenerate with them. Those within 0.3 eV can differ, since a flatter band nearby can outweigh that state.", "The rest of the states lies in shells that aren't named, such as most elements' outer s, or in no orbital, as between the atoms. Most metals' empty p shells aren't projected on, so their neighbours' counts and shares take in part of that weight.", "The d shells of La and Sc are wide enough to take in part of the neighbours' states, so their weight in the filled states can be too high.", "The f shell of La is empty in the free atom, so its count is mixed in from other states, and its weight in the filled states depends much on the projection.", "The remaining notes are on the crystal's structure and ground state.", "r²SCAN can choose the wrong magnetic order, or give one to a crystal that really has none."], "caution": "The crystal's structure or ground state is in some doubt; see the notes after the results.", "structure": {"cell": {"a": 6.485, "b": 7.255, "c": 11.347, "beta": 124.62}, "sites": [["La", "4e", 0.2132, 0.1002, 0.7482], ["Mn", "2a", 0, 0, 0], ["Sc", "2d", 0.5, 0, 0.5], ["S", "4e", 0.1282, 0.1833, 0.4455], ["S", "4e", 0.2601, 0.68, 0.4502], ["S", "4e", 0.3486, 0.0219, 0.2393]], "relaxed_in": "r²SCAN", "starting_structure": "a calculated one from the Alexandria database"}, "values": {"filled_shells": {"La 5d": {"electrons_per_atom": 1.7, "centre_eV": null, "lower_mark_eV": null, "upper_mark_eV": -1.4}, "La 4f": {"electrons_per_atom": 0.2, "centre_eV": -1.76, "lower_mark_eV": -3.8, "upper_mark_eV": -0.8}, "Mn 3d": {"electrons_per_atom": 5.3, "centre_eV": -3.31, "lower_mark_eV": -4.5, "upper_mark_eV": -1.3}, "Sc 3d": {"electrons_per_atom": 1.6, "centre_eV": null, "lower_mark_eV": null, "upper_mark_eV": -1.2}, "S 3p": {"electrons_per_atom": 4.8, "centre_eV": -2.47, "lower_mark_eV": -4.3, "upper_mark_eV": -1.0}}, "shares_within_0.3_eV_of_the_valence_band_top_percent": {"S 3p": 63, "Mn 3d": 24, "La 5d": 4, "Sc 3d": 3, "La 4f": 2, "the rest": 5}, "shares_within_0.3_eV_of_the_conduction_band_bottom_percent": {"S 3p": 47, "Mn 3d": 32, "Sc 3d": 11, "La 5d": 2, "La 4f": 1, "the rest": 7}, "shares_of_the_highest_filled_state_percent": {"S 3p": 66, "Mn 3d": 25, "La 5d": 3, "La 4f": 2, "the rest": 4}, "shares_of_the_lowest_empty_state_percent": {"S 3p": 39, "Mn 3d": 33, "Sc 3d": 18, "La 5d": 2, "La 4f": 1, "the rest": 7}}, "ground_state": {"method": "r²SCAN", "program": "our DFT code", "energy_above_hull_meV_per_atom": 28, "magnetic_order": "antiferromagnetic"}, "notes_on_the_results": {"notes": ["Part of La 5d lies far down, among the s bands, which pull its lower mark down to −12.1 eV, and can pull its centre too, which comes out at −3.88 eV, so neither is given as a value.", "Part of Sc 3d lies far down, among the s bands, which pull its lower mark down to −9.6 eV, and can pull its centre too, which comes out at −3.07 eV, so neither is given as a value.", "Energies are from the valence-band top, and states are counted down to −12 eV, or −17 for La 5d, Sc 3d and S 3p. A shell may have gaps between its marks, so its centre is a mean and needn't be a level. Weight in a distant band can pull a mark far out, and the centre too.", "The remaining notes are on the crystal's structure and ground state.", "Calculated moments can open a gap as narrow as this crystal's in one that is really a metal, as r²SCAN's do in TaSe₂, though a real gap may also be wider."]}, "run_times": {"this_property": ["Our DFT code, r²SCAN single point with density of states (40 atoms, 3×3×3 k-mesh, 6×6×6 k-mesh for the density of states, spin-polarised): 4.3 min on 16 vCPUs (AMD EPYC)."]}}